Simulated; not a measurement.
{"formula": "Tl3UNp2Te6", "space_group": "C2/m", "property": "magnetic ground state among collinear orders", "method": {"name": "r²SCAN+rVV10", "program": "dft", "known_error": "On compounds of Ce, Yb and the actinides in our tests, it told rightly whether a magnet has a net moment or is an antiferromagnet in 29 of 41, and gave moments to 30 of 43 that have no magnetic order."}, "notes": ["The moments are spins alone, and a site's is that within a sphere whose radius is about 0.4 of its atom's shortest bond.", "A label such as Te1 counts that element's sites, in the structure's order.", "The values with spin–orbit coupling rest on a further run, with no atom moved and the spins started along c. All the others leave it out. A small change in an actinide's spin doesn't show that the coupling matters little.", "A partly filled 5f shell has several states in r²SCAN, and a calculation can end in one that is up to 0.1 eV per atom above the lowest, with another gap and another ranking of the magnetic orders.", "The moments on uranium and neptunium are the spins alone, without the orbital moment, which opposes the spin and is usually as large or larger. The real moments on uranium and neptunium, and their order, may be quite different, or they may vanish.", "With spin–orbit coupling a gap in r²SCAN+rVV10 is usually too narrow, so it needn't be nearer the real one than the gap without."], "caution": "Some of these results are doubtful; see the notes after them.", "values": {"magnetic_order": "ferromagnetic", "kind_of_order_is_decided_in_this_method": true, "net_moment_μB_per_formula_unit": 11.0, "magnetisation_T": 0.3, "site_moments_μB": {"U": 2.73, "Np": 3.87, "Te1": -0.05, "Te2": -0.05}, "with_spin_orbit": {"sizes_of_spin_moments_μB": {"U": 2.6, "Np": 3.72}, "net_spin_moment_μB_per_formula_unit": 10.64}, "without_it_on_the_same_k_points": {"sizes_of_spin_moments_μB": {"U": 2.73, "Np": 3.87}, "net_spin_moment_μB_per_formula_unit": 11.0}}, "structure": {"cell": {"a": 7.825, "b": 13.519, "c": 8.506, "beta": 107.7}, "sites": [["Tl", "2a", 0, 0, 0], ["Tl", "4g", 0, 0.3337, 0], ["U", "2d", 0, 0.5, 0.5], ["Np", "4h", 0, 0.1668, 0.5], ["Te", "4i", 0.241, 0, 0.7213], ["Te", "8j", 0.2404, 0.3332, 0.7213]], "relaxed_in": "r²SCAN+rVV10", "starting_structure": "a calculated one from the Alexandria database"}, "ground_state": {"method": "r²SCAN+rVV10", "program": "dft", "energy_above_hull_meV_per_atom": 0}, "notes_on_the_results": {"notes": ["By their coarse meshes of k-points, the list's energies can be several meV off.", "This is the lowest state found from 16 collinear starts. The list's distances and energies, per U or Np atom, are from rougher runs with fewer k-points, on the structure relaxed from parallel spins. With the two compared states relaxed and with the full k-points, the best other state lies 5.2 meV per U or Np atom higher. The gap depends on the magnetic order: on the k-points of the final runs in r²SCAN+rVV10, an order with opposed spins at +5.2 meV per U or Np atom has a gap about 0.4 eV wider than the given order's. The list leaves out further states, from +9.2 up.", "In r²SCAN+rVV10, a gap as narrow as this crystal's is often half the real one, or less."]}}